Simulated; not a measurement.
{"formula": "Cu2ZnAsS4", "space_group": "I-42m", "property": "orbital make-up of the electronic states", "method": {"name": "r²SCAN, with Löwdin's projections of the states", "program": "our DFT code", "known_error": "In our tests on 61 crystals, our DFT code and VASP agreed within 0.05 eV on a centre and 1 point on a share nine times in ten, but another choice of orbitals often changes a share by 10 to 60% of itself, and typically moves a centre by 0.1 eV, or by 0.3 for an early metal's d and 0.7 for a metal's p."}, "notes": ["Our DFT code projects the states on free atoms' orbitals, made orthogonal by Löwdin's method, and our own script averages over energy, so counts and shares are approximate.", "A shell's centre is the mean energy of the middle 80% of its filled states, over all its element's atoms, and its marks are the means around their 10% and 90% points. Its count includes its share of the bonds, so a formally empty shell has one too.", "In our tests against measurement (in arXiv:1505.05245 and arXiv:2007.11150), r²SCAN put the d states of Zn and Cd 1.6 to 3.2 eV too high.", "Energies are from the Fermi level, and states are counted down to −12 eV, or −17 for Zn 3d, As 4s, As 4p and S 3p. A shell may have gaps between its marks, so its centre is a mean and needn't be a level. Weight in a distant band can pull a mark far out, and the centre too.", "Densities of states are of both spins, and are converged to about 5%, except beside narrow peaks and in dips. Those at the Fermi level are averaged over about 0.1 eV, so beside a steep edge they take in its tail.", "The rest of the states lies in shells that aren't named, such as most elements' outer s, or in no orbital, as between the atoms. Most metals' empty p shells aren't projected on, so their neighbours' counts and shares take in part of that weight."], "values": {"filled_shells": {"Cu 3d": {"electrons_per_atom": 9.7, "centre_eV": -2.4, "lower_mark_eV": -4.3, "upper_mark_eV": -1.1}, "Zn 3d": {"electrons_per_atom": 10.0, "centre_eV": -7.54, "lower_mark_eV": -7.7, "upper_mark_eV": -6.6}, "As 4s": {"electrons_per_atom": 1.8, "centre_eV": -11.59, "lower_mark_eV": -15.6, "upper_mark_eV": -2.1}, "As 4p": {"electrons_per_atom": 2.6, "centre_eV": null, "lower_mark_eV": null, "upper_mark_eV": -2.3}, "S 3p": {"electrons_per_atom": 4.8, "centre_eV": -4.27, "lower_mark_eV": -6.8, "upper_mark_eV": -1.1}}, "states_at_the_fermi_level_per_eV_per_atom": 0.38, "mean_states_per_eV_per_atom_in_ranges_from_the_fermi_level": {"−1.5 to 0 eV": 0.57, "−0.3 to 0 eV": 0.31, "0 to 0.3 eV": 0.41, "0 to 1.5 eV": 0.11}, "shares_at_the_fermi_level_percent": {"S 3p": 62, "Cu 3d": 19, "As 4s": 13, "As 4p": 1, "Zn 3d": 1, "the rest": 5}, "states_at_the_fermi_level_per_eV_per_atom_of_its_element": {"Cu 3d": 0.28, "Zn 3d": 0.015, "As 4s": 0.39, "As 4p": 0.04, "S 3p": 0.46}}, "structure": {"cell": {"a": 5.366, "c": 10.717}, "sites": [["Cu", "4d", 0, 0.5, 0.25], ["Zn", "2a", 0, 0, 0], ["As", "2b", 0, 0, 0.5], ["S", "8i", 0.2457, 0.2457, 0.1321]], "relaxed_in": "r²SCAN", "starting_structure": "a calculated one from the Alexandria database"}, "ground_state": {"method": "r²SCAN", "program": "our DFT code", "energy_above_hull_meV_per_atom": 120, "magnetic_order": "none"}, "notes_on_the_results": {"notes": ["Part of As 4p lies far down, among the s bands, which pull its lower mark down to −13.6 eV, and can pull its centre too, which comes out at −6.17 eV, so neither is given as a value.", "Within 1.5 eV of the Fermi level the density of states, per eV and atom and averaged over about 0.1 eV, is highest (0.92) at the lower end of that range. Unaveraged, it is under 0.002, as in a gap or a very light band, from about +0.32 to +1.07 eV."]}, "run_times": {"this_property": ["Our DFT code, r²SCAN single point with density of states (8 atoms, 8×8×8 k-mesh, 14×14×14 k-mesh for the density of states): 15 s on 16 vCPUs (AMD EPYC)."]}}